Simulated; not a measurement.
{"formula": "Ti5Au2Si2", "space_group": "Cmce", "property": "orbital make-up of the electronic states", "method": {"name": "r²SCAN, with Löwdin's projections of the states", "program": "our DFT code", "known_error": "In our tests on 61 crystals, our DFT code and VASP agreed within 0.05 eV on a centre and 1 point on a share nine times in ten, but another choice of orbitals often changes a share by 10 to 60% of itself, and typically moves a centre by 0.1 eV, or by 0.3 for an early metal's d and 0.7 for a metal's p."}, "notes": ["Our DFT code projects the states on free atoms' orbitals, made orthogonal by Löwdin's method, and our own script averages over energy, so counts and shares are approximate.", "A shell's centre is the mean energy of the middle 80% of its filled states, over all its element's atoms, and its marks are the means around their 10% and 90% points. Its count includes its share of the bonds, so a formally empty shell has one too.", "Energies are from the Fermi level, and states are counted down to −12 eV, or −17 for Ti 3d and Si 3p. A shell may have gaps between its marks, so its centre is a mean and needn't be a level. Weight in a distant band can pull a mark far out, and the centre too.", "Densities of states are of both spins, and are converged to about 5%, except beside narrow peaks and in dips. Those at the Fermi level are averaged over about 0.1 eV, so beside a steep edge they take in its tail.", "The rest of the states lies in shells that aren't named, such as most elements' outer s, or in no orbital, as between the atoms. Most metals' empty p shells aren't projected on, so their neighbours' counts and shares take in part of that weight.", "These states are calculated without spin–orbit coupling, which would split Au 5d."], "values": {"filled_shells": {"Ti 3d": {"electrons_per_atom": 3.0, "centre_eV": -1.71, "lower_mark_eV": -5.3, "upper_mark_eV": -0.2}, "Au 5d": {"electrons_per_atom": 9.5, "centre_eV": -5.22, "lower_mark_eV": -5.8, "upper_mark_eV": -4.1}, "Si 3p": {"electrons_per_atom": 3.2, "centre_eV": -3.43, "lower_mark_eV": -6.7, "upper_mark_eV": -1.7}}, "states_at_the_fermi_level_per_eV_per_atom": 0.78, "mean_states_per_eV_per_atom_in_ranges_from_the_fermi_level": {"−1.5 to 0 eV": 0.83, "−0.3 to 0 eV": 1.01, "0 to 0.3 eV": 0.79, "0 to 1.5 eV": 0.91}, "shares_at_the_fermi_level_percent": {"Ti 3d": 85, "Au 5d": 4, "Si 3p": 1, "the rest": 10}, "states_at_the_fermi_level_per_eV_per_atom_of_its_element": {"Ti 3d": 1.19, "Au 5d": 0.15, "Si 3p": 0.049}}, "structure": {"cell": {"a": 13.925, "b": 6.487, "c": 6.549}, "sites": [["Ti", "4a", 0, 0, 0], ["Ti", "16g", 0.1245, 0.1794, 0.3309], ["Au", "8d", 0.2172, 0, 0], ["Si", "8f", 0, 0.1262, 0.6285]], "relaxed_in": "r²SCAN", "starting_structure": "a calculated one from the Alexandria database"}, "ground_state": {"method": "r²SCAN", "program": "our DFT code", "energy_above_hull_meV_per_atom": 87, "magnetic_order": "none"}, "notes_on_the_results": {"notes": ["Within 1.5 eV of the Fermi level the density of states, per eV and atom and averaged over about 0.1 eV, is highest (1.16) at +1.00 eV. Within 1.5 eV of the Fermi level it is lowest (0.51) at the lower end of that range."]}, "run_times": {"this_property": ["Our DFT code, r²SCAN single point with density of states (18 atoms, 6×6×6 k-mesh, 1,210-point k-mesh for the density of states): 89 s on 16 vCPUs (Intel Xeon)."]}}